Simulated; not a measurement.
{"material": "amorphous SiO₂/largely crystalline HfO₂ with an oxide layer of 75% In and 25% Ti", "family": "dipole layers between amorphous silica and largely crystalline hafnia", "design": {"dopant": "In", "codopant": "Ti", "share": 25}, "added_cations_1e14_per_cm2": {"In": 5.44, "Ti": 1.81}, "method": "Learned potentials made this structure. NEP89 quenched the two films, and PET-MAD relaxed them, and then, with every mass set to 25 u, melted the middle of the stack at 5000 K, held it at 3200 K for 4.5 ps, cooled it to 1400 K in 9 ps and then to 100 K, and relaxed it. r²SCAN at 500 eV (PAW, Γ point, dipole correction) then relaxed it for up to 12 steps, towards 0.12 eV/Å. Atoms tagged 0 stayed where the potentials put them, and those tagged 2 moved as one body. The undoped stacks' and crystalline oxides' values were calculated beforehand in the DFT code, with the same PAW files. A threshold shift is the vacuum step of a blank, which is the same stack with a layer of HfO₂, less this stack's.", "check_against_measurements": "This method missed its check: for six elements, differences between mean shifts were 0.32 V off, where 0.25 was allowed and predicting no change gives 0.44. That supports a large change's direction, and not its size. The other quantities are unchecked. No measured shift was compared for In. Measured with Ti alone, in other stacks: about +0.25 V for 1 nm of its oxide (Maeng et al., Applied Physics Letters 96, 082905, 2010).", "limits": "There is no silicon channel, gate metal or fixed charge, and the layer was put at the interface by hand. The potentials have no explicit long-range electrostatics. PET-MAD's energies favour large dipoles more than r²SCAN's do, so it probably exaggerates differences between layers. The slab's free faces can set its gap. The melt's height is fixed by an assumed volume for each oxide, which the added thickness mostly repeats.", "note": "This is one small glass. Its step scatters from glass to glass by 0.6 to 1.2 V, depending on the layer, so only the mean of many is a prediction. A state's shares are as the DFT code divides it among the atoms, and another division would give other shares.", "zero_of_the_shifts": "The blank only adds HfO₂ to HfO₂, which should shift nothing, yet its vacuum step lies 0.26 ± 0.05 V from that of the stack with no layer, for an unknown cause. So the zero of these shifts is unsure by about that much, and those from the blank were mostly more negative than the measured ones. This layer's mean shift is negative from the blank and positive from the stack with no layer, so the calculation doesn't show which way it moves a threshold.", "threshold_shift_of_all_cells_V": {"mean": -0.043, "standard_error": 0.065, "cells": 127, "mean_from_the_stack_with_no_layer": 0.22}, "r2SCAN": {"vacuum_step_hafnia_less_silica_eV": -2.772, "slab_gap_eV": 3.651, "highest_filled_state_shares": {"O": 0.96, "Si": 0.03, "Hf": 0.0, "Ti": 0.0, "In": 0.01}, "lowest_empty_state_shares": {"O": 0.23, "Si": 0.01, "Hf": 0.03, "Ti": 0.69, "In": 0.04}, "threshold_shift_V": 1.756, "largest_force_left_eV_per_angstrom": 0.083, "dopants": {"In": {"effective_coordination_number": 5.15, "oxygen_bond_angstrom": 2.151, "share_of_its_oxygens_on_Si": 0.44, "share_of_its_oxygens_on_Hf": 0.59}, "Ti": {"effective_coordination_number": 4.52, "oxygen_bond_angstrom": 1.9, "share_of_its_oxygens_on_Si": 0.56, "share_of_its_oxygens_on_Hf": 0.33}}, "Si_O_Si_bridges": 39, "oxygens_on_one_Si": 18, "O_O_bonds": 0}, "structure_from_the_learned_potentials": {"cell_angstrom": [10.5, 10.5, 29.0], "elements": "O Si O O O Si Si Si Si O O Si O O O O Si O O O O O O Si O Si O O O O O Si O O O O Si O O Si O O Si O Si Si O O O Si Si Si Si O Si Si O Si O O O Si Si O O O O O O O O O O Hf O O O Hf Hf Hf O O O Hf O O O O Hf Hf Hf Hf O Hf Hf O O O O O Hf Hf O O O Hf Hf Hf O O O O O O O Hf O O O O O O O Hf O O Hf Hf Hf O O Hf O O O O Hf O O O O O O Hf O Ti In O In In O In O In In O O O O O O O Ti O O", "tags": "100111011111110000011000110101110111101010111000010100011101000001110001222211122121211111112122112221212221222211121112211212122111221122112212111111111111111111111", "positions_angstrom": [[2.665, 6.0, 11.909], [4.524, 10.298, 5.885], [1.972, 4.996, 6.431], [3.277, 0.118, 9.822], [5.69, 9.289, 14.456], [4.449, 9.373, 15.521], [3.104, 3.962, 7.002], [5.173, 3.552, 12.22], [5.447, 8.983, 11.301], [0.765, 8.184, 10.481], [6.627, 2.854, 12.264], [0.828, 9.223, 11.712], [2.753, 1.614, 12.201], [0.191, 4.403, 10.574], [4.598, 0.019, 7.523], [3.506, 0.895, 5.222], [0.924, 6.164, 6.897], [7.426, 4.479, 6.278], [9.435, 8.549, 8.595], [4.988, 2.426, 16.174], [6.964, 8.929, 11.794], [1.912, 10.171, 6.827], [0.801, 6.593, 8.466], [9.848, 1.529, 6.23], [0.932, 8.39, 15.838], [8.196, 3.149, 12.086], [3.828, 8.836, 5.661], [8.905, 2.17, 11.017], [4.62, 3.964, 6.334], [4.794, 10.368, 11.871], [4.726, 5.94, 10.106], [10.321, 7.483, 9.398], [3.237, 8.404, 8.18], [4.015, 7.876, 16.138], [5.069, 5.132, 12.548], [1.314, 3.808, 14.141], [3.259, 0.264, 11.479], [7.57, 10.186, 7.479], [0.144, 0.127, 11.26], [2.565, 8.672, 6.705], [8.506, 0.26, 12.743], [9.697, 3.078, 6.636], [0.506, 4.84, 15.199], [4.66, 7.728, 11.958], [4.224, 6.216, 11.646], [2.15, 1.126, 6.105], [9.974, 0.565, 7.543], [9.91, 5.659, 6.513], [6.497, 2.114, 6.866], [4.7, 4.495, 9.401], [7.138, 0.727, 6.295], [9.098, 0.587, 11.231], [8.919, 4.444, 6.984], [8.658, 4.427, 8.603], [4.135, 9.626, 8.808], [9.224, 4.915, 10.089], [5.335, 8.989, 9.676], [5.864, 2.777, 14.875], [6.092, 4.233, 8.481], [2.356, 9.529, 12.05], [2.488, 2.455, 7.001], [8.942, 10.105, 8.361], [6.124, 3.7, 6.937], [1.508, 7.546, 6.223], [8.492, 1.073, 5.45], [8.227, 4.586, 11.346], [8.48, 0.022, 9.854], [9.229, 6.532, 10.09], [3.309, 4.565, 8.467], [6.03, 0.002, 5.349], [0.724, 1.404, 5.372], [4.618, 3.406, 10.664], [3.62, 2.745, 21.96], [5.37, 3.861, 22.241], [0.124, 5.272, 21.759], [5.364, 5.232, 23.71], [0.63, 6.876, 18.482], [7.112, 5.433, 19.529], [9.821, 7.865, 14.594], [7.123, 1.278, 23.351], [7.121, 0.022, 21.769], [8.827, 4.092, 20.092], [1.869, 10.482, 23.723], [2.13, 7.289, 17.014], [7.118, 7.996, 21.952], [8.932, 1.603, 16.453], [10.341, 9.738, 17.871], [0.412, 0.892, 14.588], [9.292, 8.013, 18.13], [3.348, 10.428, 19.432], [0.035, 5.234, 19.615], [2.206, 2.893, 18.184], [3.609, 5.272, 21.76], [8.893, 2.691, 18.097], [8.874, 3.86, 22.244], [8.867, 5.235, 23.711], [1.786, 9.346, 20.225], [5.465, 4.108, 20.033], [8.876, 10.483, 23.721], [5.371, 10.483, 23.724], [5.368, 9.113, 22.251], [3.858, 5.458, 19.684], [3.618, 0.021, 21.767], [3.691, 4.299, 18.064], [0.123, 2.745, 21.962], [3.614, 6.523, 23.345], [1.871, 3.863, 22.248], [0.148, 0.014, 19.696], [0.122, 0.023, 21.763], [0.117, 7.997, 21.955], [5.374, 2.425, 23.77], [1.863, 7.676, 23.774], [6.916, 1.51, 14.731], [1.55, 1.343, 19.337], [9.02, 1.277, 19.554], [3.622, 1.276, 23.351], [5.569, 6.73, 19.86], [8.809, 6.538, 19.451], [7.412, 9.05, 18.105], [1.873, 2.425, 23.778], [5.369, 7.673, 23.773], [4.635, 2.831, 13.666], [8.572, 9.829, 15.053], [7.116, 6.526, 23.34], [8.991, 7.092, 16.419], [7.113, 5.271, 21.755], [5.363, 7.953, 18.059], [8.869, 9.113, 22.247], [0.123, 1.274, 23.351], [0.207, 3.624, 18.346], [5.3, 9.559, 19.788], [7.294, 10.421, 19.624], [7.125, 2.746, 21.957], [8.864, 7.675, 23.772], [0.049, 5.982, 14.061], [1.951, 4.472, 20.046], [1.867, 9.113, 22.248], [3.616, 7.996, 21.961], [7.367, 4.043, 17.911], [3.502, 7.081, 18.555], [1.867, 5.233, 23.721], [8.872, 2.426, 23.778], [8.938, 9.239, 20.133], [0.117, 6.527, 23.344], [2.004, 2.017, 16.44], [9.144, 1.265, 14.447], [2.486, 1.915, 14.239], [9.008, 2.864, 13.479], [5.415, 2.934, 18.087], [1.39, 10.429, 16.306], [6.878, 1.376, 18.298], [7.12, 0.247, 16.409], [5.295, 9.811, 16.896], [1.037, 4.94, 12.319], [7.769, 5.368, 16.07], [6.538, 6.433, 17.574], [3.885, 1.758, 18.869], [1.61, 5.551, 16.191], [7.944, 7.578, 13.928], [6.594, 4.213, 14.934], [0.054, 8.61, 12.972], [3.235, 10.349, 15.066], [7.316, 9.203, 13.566], [9.67, 4.357, 15.984], [2.679, 9.555, 17.796]]}, "structure_after_r2SCAN": {"cell_angstrom": [10.5, 10.5, 29.0], "elements": "O Si O O O Si Si Si Si O O Si O O O O Si O O O O O O Si O Si O O O O O Si O O O O Si O O Si O O Si O Si Si O O O Si Si Si Si O Si Si O Si O O O Si Si O O O O O O O O O O Hf O O O Hf Hf Hf O O O Hf O O O O Hf Hf Hf Hf O Hf Hf O O O O O Hf Hf O O O Hf Hf Hf O O O O O O O Hf O O O O O O O Hf O O Hf Hf Hf O O Hf O O O O Hf O O O O O O Hf O Ti In O In In O In O In In O O O O O O O Ti O O", "tags": "100111011111110000011000110101110111101010111000010100011101000001110001222211122121211111112122112221212221222211121112211212122111221122112212111111111111111111111", "positions_angstrom": [[2.827, 6.003, 11.973], [4.524, 10.298, 5.885], [1.972, 4.996, 6.431], [3.303, 0.138, 9.791], [5.947, 9.321, 14.294], [4.676, 9.382, 15.319], [3.104, 3.962, 7.002], [5.332, 3.584, 12.109], [5.538, 9.002, 11.246], [0.887, 8.219, 10.389], [6.771, 2.847, 12.111], [0.948, 9.295, 11.575], [2.864, 1.669, 12.082], [0.295, 4.411, 10.414], [4.598, 0.019, 7.523], [3.506, 0.895, 5.222], [0.924, 6.164, 6.897], [7.426, 4.479, 6.278], [9.435, 8.549, 8.595], [5.201, 2.36, 15.984], [7.084, 8.93, 11.652], [1.912, 10.171, 6.827], [0.801, 6.593, 8.466], [9.848, 1.529, 6.23], [1.181, 8.346, 15.602], [8.344, 3.161, 11.994], [3.828, 8.836, 5.661], [9.066, 2.224, 10.9], [4.62, 3.964, 6.334], [4.898, 10.396, 11.81], [4.758, 5.98, 10.052], [10.361, 7.515, 9.381], [3.237, 8.404, 8.18], [4.271, 7.866, 15.894], [5.286, 5.163, 12.451], [1.483, 3.795, 13.965], [3.363, 0.295, 11.426], [7.57, 10.186, 7.479], [0.293, 0.192, 11.066], [2.565, 8.672, 6.705], [8.679, 0.274, 12.608], [9.697, 3.078, 6.636], [0.701, 4.827, 15.013], [4.786, 7.753, 11.95], [4.363, 6.241, 11.617], [2.15, 1.126, 6.105], [9.974, 0.565, 7.543], [9.91, 5.659, 6.513], [6.497, 2.114, 6.866], [4.71, 4.527, 9.363], [7.138, 0.727, 6.295], [9.247, 0.644, 11.111], [8.919, 4.444, 6.984], [8.658, 4.427, 8.603], [4.135, 9.626, 8.808], [9.303, 4.948, 10.037], [5.358, 8.987, 9.637], [6.067, 2.744, 14.688], [6.092, 4.233, 8.481], [2.455, 9.572, 12.017], [2.488, 2.455, 7.001], [8.942, 10.105, 8.361], [6.124, 3.7, 6.937], [1.508, 7.546, 6.223], [8.492, 1.073, 5.45], [8.387, 4.632, 11.356], [8.495, 0.043, 9.839], [9.302, 6.563, 10.117], [3.309, 4.565, 8.467], [6.03, 0.002, 5.349], [0.724, 1.404, 5.372], [4.658, 3.438, 10.623], [3.918, 2.774, 21.683], [5.668, 3.891, 21.964], [0.422, 5.301, 21.482], [5.662, 5.262, 23.433], [0.908, 6.893, 18.238], [7.397, 5.452, 19.26], [10.027, 7.842, 14.41], [7.421, 1.308, 23.074], [7.419, 0.051, 21.492], [9.111, 4.109, 19.825], [2.167, 10.512, 23.446], [2.401, 7.265, 16.751], [7.416, 8.025, 21.675], [9.185, 1.579, 16.237], [10.621, 9.75, 17.607], [0.644, 0.885, 14.376], [9.579, 8.026, 17.9], [3.637, 10.446, 19.148], [0.32, 5.249, 19.344], [2.492, 2.916, 17.942], [3.907, 5.302, 21.483], [9.177, 2.727, 17.827], [9.172, 3.89, 21.967], [9.165, 5.264, 23.434], [2.08, 9.363, 19.957], [5.753, 4.128, 19.777], [9.174, 10.512, 23.444], [5.669, 10.512, 23.447], [5.666, 9.142, 21.974], [4.139, 5.474, 19.413], [3.915, 0.05, 21.49], [3.977, 4.328, 17.791], [0.421, 2.775, 21.685], [3.912, 6.553, 23.068], [2.169, 3.892, 21.971], [0.447, 0.036, 19.419], [0.42, 0.052, 21.486], [0.415, 8.026, 21.678], [5.672, 2.455, 23.494], [2.161, 7.705, 23.498], [7.134, 1.498, 14.538], [1.846, 1.358, 19.084], [9.318, 1.288, 19.267], [3.92, 1.305, 23.074], [5.852, 6.748, 19.605], [9.088, 6.549, 19.205], [7.688, 9.059, 17.848], [2.171, 2.454, 23.501], [5.666, 7.702, 23.496], [4.804, 2.838, 13.529], [8.807, 9.79, 14.889], [7.414, 6.555, 23.063], [9.233, 7.074, 16.23], [7.411, 5.301, 21.478], [5.622, 7.949, 17.816], [9.167, 9.143, 21.97], [0.421, 1.304, 23.074], [0.5, 3.633, 18.104], [5.591, 9.57, 19.554], [7.587, 10.437, 19.355], [7.423, 2.776, 21.68], [9.162, 7.705, 23.495], [0.226, 5.966, 13.883], [2.244, 4.488, 19.782], [2.164, 9.143, 21.971], [3.914, 8.025, 21.684], [7.628, 4.052, 17.669], [3.761, 7.098, 18.314], [2.165, 5.263, 23.444], [9.17, 2.455, 23.501], [9.243, 9.25, 19.863], [0.414, 6.557, 23.068], [2.242, 2.01, 16.232], [9.373, 1.244, 14.275], [2.702, 1.976, 14.095], [9.184, 2.859, 13.364], [5.698, 2.95, 17.844], [1.623, 10.403, 16.044], [7.141, 1.389, 18.066], [7.334, 0.229, 16.187], [5.509, 9.817, 16.71], [1.188, 4.906, 12.126], [7.977, 5.396, 15.79], [6.783, 6.433, 17.312], [4.17, 1.799, 18.662], [1.835, 5.517, 15.985], [8.131, 7.52, 13.788], [6.782, 4.184, 14.746], [0.114, 8.703, 12.805], [3.472, 10.346, 14.849], [7.545, 9.162, 13.384], [9.869, 4.359, 15.82], [2.94, 9.567, 17.537]]}, "run_times": ["melt and quench of 2 cells with the learned potential PET-MAD, 64 runs (165 atoms): 2,012 to 5,506 s each on 4 vCPUs (AMD EPYC, Intel Xeon).", "r²SCAN relaxation, 127 runs (165 atoms): 102 to 1,129 s each on 16 vCPUs (AMD EPYC, Intel Xeon).", "HSE06 single point, 4 runs (165 atoms): 474 to 1,427 s each on 16 vCPUs (AMD EPYC, Intel Xeon)."]}